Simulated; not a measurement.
{"formula": "TaRuPd2", "space_group": "P4/mmm", "property": "surface energy and work function", "of": {"face": "(0 0 1)", "termination": "half a plane of Pd, with TaRu at 2.03 Å beneath it as cut"}, "method": {"name": "r²SCAN on a slab", "program": "dft", "known_error": "In our r²SCAN tests, work functions were 0.2 eV too low on average and up to 0.7 (37 faces of 16 crystals), and five elements' mean surface energies within 21% of measurement; compounds' are untested."}, "notes": ["The surface stress is rough: in our test on one face of a metal, it went from 0.8 to 1.9 N/m with the mesh and the thickness.", "The cut leaves half of one plane on each side, and a face that ends in a whole plane can have very different values.", "The cut breaks 27.3 Ru–Pd (2.79 Å), 27.3 Ta–Pd (2.79 Å) and 13.6 Pd–Pd (2.71 Å) bonds per nm², for the two new faces together.", "The slab is bare and stoichiometric. A learned potential (PET-OMat) chose its cut and starting positions, from which r²SCAN relaxed it. A reconstruction may have been missed, and no other thickness was tried.", "The values leave out spin–orbit coupling."], "structure": {"cell": {"a": 3.828, "c": 4.065}, "sites": [["Ta", "1a", 0, 0, 0], ["Ru", "1c", 0.5, 0.5, 0], ["Pd", "2e", 0, 0.5, 0.5]], "relaxed_in": "r²SCAN", "starting_structure": "a calculated one, made by putting other elements into a structure from the Materials Project or the Crystallography Open Database and relaxing it with the learned potential PET-OMat", "slab": {"atoms": 32, "thickness_A": 16.3, "surface_cell": {"a": 5.41, "b": 5.41, "gamma": 90.0}}}, "values": {"surface_energy_J_per_m2": 2.34, "work_function_eV": 4.17, "tensile_surface_stress_averaged_over_directions_N_per_m": 1.6, "outer_atoms_move_out_from_slab_middle_A": {"Pd": -0.24}}, "ground_state": {"method": "r²SCAN", "program": "dft", "energy_above_hull_meV_per_atom": 57, "magnetic_order": "none"}, "notes_on_the_results": {"notes": ["Another cut of this face gives 2.42 J/m², as the mean of its two sides."]}, "run_times": {"this_property": ["The learned potential PET-OMat, first guess at the structure, which DFT may not use (4 atoms): 8 s on 4 vCPUs (Intel Xeon).", "The learned potential PET-OMat, screening and relaxations of candidate slabs, 3 runs (at most 112 atoms): from 22 s (1 face) to 70 s (13 faces) on 16 vCPUs (Intel Xeon), summing to 1.9 min.", "r²SCAN relaxation in a fixed cell, 2 runs (49 k-points, cell with vacuum, 5 steps): 67 s (28 atoms) and 2.6 min (32 atoms) on 4 vCPUs (Intel Xeon).", "r²SCAN single point, 4 runs: from 12 s (8 atoms, 1,600 k-points) to 94 s (32 atoms, 100 k-points, cell with vacuum) on 4 vCPUs, summing to 3.6 min.", "r²SCAN relaxation in a fixed cell, 3 runs (cell with vacuum): from 20 s (16 atoms, 90 k-points, 4 steps) to 92 s (32 atoms, 49 k-points, 6 steps) on 16 vCPUs (Intel Xeon), summing to 2.3 min.", "r²SCAN single point, 3 runs: from 13 s (4 atoms, 3,570 k-points) to 52 s (16 atoms, 225 k-points, cell with vacuum) on 4 vCPUs (AMD EPYC), summing to 81 s.", "r²SCAN single point, 3 runs: from 15 s (8 atoms, 1,700 k-points) to 97 s (32 atoms, 100 k-points, cell with vacuum) on 16 vCPUs (Intel Xeon), summing to 2.3 min.", "Together these used 2.3 vCPU-hours.", "These runs were for 5 cuts of its faces together."]}}